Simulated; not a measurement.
{"formula": "TiTaW6", "space_group": "P4/mmm", "property": "optical response and colour of a metal", "method": {"name": "r²SCAN", "program": "dft", "known_error": "In our tests on 21 metals, its reflectance near 633 nm missed the measured one by 4 percentage points in the median, but by 19 to 28 in copper, TiN and AuAl₂, and in an earlier test by 38 in VN."}, "notes": ["The spectrum is that of independent particles, without local fields or spin–orbit coupling. The free electrons' damping isn't calculated, but taken as 0.1 eV. The transitions between bands are smeared by 0.1 eV, and their lifetimes, which would smooth peaks and dips, are left out.", "A reflectance is a flat surface's at normal incidence, and the colour is that of its mirror reflection in daylight. They and ε are means over polarisations. The film is free-standing and has that mean ε, and the sunlight is AM1.5G. The sphere is far smaller than the wavelength, and a value for a range is a mean over photon energy.", "The lowest plasmon is taken as the first energy at which ε₁ rises through zero with an ε₂ under 2, or under 5 if that zero is sharp. The strongest peak of energy loss can lie far higher. Over 8 eV ε₁ often grazes zero, so the plasmon can be many eV wide, and another zero could have counted. Its energy hasn't been tested against measurement."], "values": {"unscreened_plasma_energy_of_free_electrons_eV": 6.91, "polarisation_of_plasmon_and_onset": "none, as they are those of the mean ε", "lowest_plasmon_eV": 15.47, "interband_onset_eV": null, "reflectance_percent": {"450 nm": 51, "550 nm": 54, "633 nm": 57, "650 nm": 58}, "permittivity_at_633_nm": {"ε1": -2.3, "ε2": 22}, "interband_ε2": {"0.5 eV": 63, "0.75 eV": 35, "1 eV": 20, "1.25 eV": 25, "1.5 eV": 29, "2 eV": 21, "3 eV": 19, "5 eV": 19}, "plasmonic_quality_−ε1/ε2_at_633_nm": 0.1, "colour_CIELAB": {"L*": 79, "a*": 2, "b*": 2, "C*": 3}, "sunlight_absorbed_by_an_opaque_piece_percent": 36, "daylight_through_a_10_nm_film_percent": 21, "width_of_hyperbolic_range_eV": 0.0, "absorption_of_a_small_sphere_in_water_um2_per_um3": {"400 to 700 nm": 12, "700 to 1350 nm": 4.6}, "mean_interband_ε2_from_800_to_2500_nm": 31}, "structure": {"cell": {"a": 4.492, "c": 6.359}, "sites": [["Ti", "1a", 0, 0, 0], ["Ta", "1d", 0.5, 0.5, 0.5], ["W", "1b", 0, 0, 0.5], ["W", "1c", 0.5, 0.5, 0], ["W", "4i", 0, 0.5, 0.2486]], "relaxed_in": "r²SCAN", "starting_structure": "a calculated one from the Open Quantum Materials Database"}, "ground_state": {"method": "r²SCAN", "program": "dft", "energy_above_hull_meV_per_atom": 28, "magnetic_order": "none"}, "notes_on_the_results": {"notes": ["The free electrons' plasma energy is 6.91 eV (6.9 across c and 7.0 along c). The mean ε₁ first rises through zero at 2.19 eV, but with an ε₂ of 21 that is too damped to count as a plasmon. The lowest zero that is sharp, or has little loss, is the plasmon at 15.47 eV.", "Up to 8 eV, the mean ε₂ of the transitions between bands has local peaks of 29 at 1.5 eV and 23 at 5.4 eV. It is already over 1 at 0.3 eV, the lowest energy that is looked at, so no onset is given. A clear window, in which it stays under 1 just above the plasmon, is looked for only where the plasmon lies under 5 eV.", "The absorption of a small sphere of it in water has no strong, clear peak between 0.5 and 5 eV, but rises to 25 μm² per μm³ by 5 eV. The sphere's plasmon needs ε₁ near −3.5 and a small ε₂."]}, "run_times": {"this_property": ["r²SCAN single point with independent-particle optics (8 atoms, 490 k-points, 245-point k-mesh for the optics, 135 bands, k·p interpolation between the k-points): 64 s on 4 vCPUs (AMD EPYC)."]}}